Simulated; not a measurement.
{"formula": "La2Ag4Zn3In", "space_group": "P-4m2", "property": "optical response and colour of a metal", "method": {"name": "r²SCAN", "program": "dft", "known_error": "In our tests on 21 metals, its reflectance near 633 nm missed the measured one by 4 percentage points in the median, but by 19 to 28 in copper, TiN and AuAl₂, and in an earlier test by 38 in VN."}, "notes": ["The spectrum is that of independent particles, without local fields or spin–orbit coupling. The free electrons' damping isn't calculated, but taken as 0.1 eV. The transitions between bands are smeared by 0.1 eV, and their lifetimes, which would smooth peaks and dips, are left out.", "A reflectance is a flat surface's at normal incidence, and the colour is that of its mirror reflection in daylight. They and ε are means over polarisations. The film is free-standing and has that mean ε, and the sunlight is AM1.5G. The sphere is far smaller than the wavelength, and a value for a range is a mean over photon energy.", "r²SCAN puts the filled d bands of Ag too high, so any transitions from them begin too low, in a true metal by some tenths of an eV. r²SCAN misplaces the f levels of La, so the transitions from or to them are unreliable.", "The lowest plasmon is taken as the first energy at which ε₁ rises through zero with an ε₂ under 2, or under 5 if that zero is sharp. The strongest peak of energy loss can lie far higher. Over 8 eV ε₁ often grazes zero, so the plasmon can be many eV wide, and another zero could have counted. Its energy hasn't been tested against measurement."], "values": {"unscreened_plasma_energy_of_free_electrons_eV": 4.78, "least_unscreened_plasma_energy_over_polarisations_eV": 4.15, "polarisation_of_plasmon_and_onset": "across c", "lowest_plasmon_eV": 10.84, "interband_onset_eV": null, "reflectance_percent": {"450 nm": 50, "550 nm": 61, "633 nm": 64, "650 nm": 65}, "permittivity_at_633_nm": {"ε1": -8.7, "ε2": 12}, "interband_ε2": {"0.5 eV": 108, "0.75 eV": 42, "1 eV": 30, "1.25 eV": 18, "1.5 eV": 16, "2 eV": 11, "3 eV": 7.4, "5 eV": 5.4}, "plasmonic_quality_−ε1/ε2_at_633_nm": 0.75, "colour_CIELAB": {"L*": 82, "a*": 1, "b*": 9, "C*": 10}, "sunlight_absorbed_by_an_opaque_piece_percent": 31, "daylight_through_a_10_nm_film_percent": 38, "width_of_hyperbolic_range_eV": 0.0, "absorption_of_a_small_sphere_in_water_um2_per_um3": {"400 to 700 nm": 27, "700 to 1350 nm": 4.8}, "mean_interband_ε2_from_800_to_2500_nm": 35}, "structure": {"cell": {"a": 4.357, "c": 11.478}, "sites": [["La", "2g", 0, 0.5, 0.2435], ["Ag", "1a", 0, 0, 0], ["Ag", "1b", 0.5, 0.5, 0], ["Ag", "2g", 0, 0.5, 0.6466], ["Zn", "1c", 0.5, 0.5, 0.5], ["Zn", "2g", 0, 0.5, 0.8706], ["In", "1d", 0, 0, 0.5]], "relaxed_in": "r²SCAN", "starting_structure": "a calculated one from the Alexandria database"}, "ground_state": {"method": "r²SCAN", "program": "dft", "energy_above_hull_meV_per_atom": 62, "magnetic_order": "none"}, "notes_on_the_results": {"notes": ["The free electrons' plasma energy is 4.78 eV (5.1 across c and 4.1 along c). The plasmon is given for light polarised across c, where the crystal conducts best. With the transitions between bands, the lowest plasmon lies at 10.84 eV, where that polarisation's ε₁ rises through zero and ε₂, with the free electrons' part, is 0.90.", "Up to 8 eV, the mean ε₂ of the transitions between bands has a local peak of 7.6 at 4.1 eV. For light polarised across c, the ε₂ of the transitions between bands is already over 1 at 0.3 eV, the lowest energy that is looked at, so no onset is given. A clear window, in which it stays under 1 just above the plasmon, is looked for only where the plasmon lies under 5 eV.", "At 633 nm, depending on the polarisation, it reflects 66% across c and 59% along c, a contrast of 8 points by the unrounded values.", "The absorption of a small sphere of it in water has no strong, clear peak between 0.5 and 5 eV, but rises to 92 μm² per μm³ by 5 eV. The sphere's plasmon needs ε₁ near −3.5 and a small ε₂.", "From 2.88 eV to 4.07 eV, ε₁ is negative for one polarisation and positive for another. But to count as hyperbolic it has to be larger in size than ε₂ in both, and no such range is 0.05 eV wide. Within that stretch it comes nearest at 3.74 eV, where ε is −1.4 + 5.4i across c and 2.1 + 8.1i along c."]}, "run_times": {"this_property": ["r²SCAN single point with independent-particle optics (10 atoms, 294 k-points, 147-point k-mesh for the optics, 164 bands, k·p interpolation between the k-points): 81 s on 4 vCPUs (AMD EPYC)."]}}